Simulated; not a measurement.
{"formula": "MgFeB4", "space_group": "Pbam", "property": "Bader charges", "method": {"name": "r²SCAN, with Bader's analysis of the density", "program": "our DFT code", "known_error": "In our tests on over 100 crystals, our DFT code's and VASP's mean charges of an element differed by 0.01 e in the median, and by about 0.3 e at most, in perchlorates, where our DFT code's match a calculation with all the electrons."}, "notes": ["Sites are numbered by element in the order of the structure's list, and are given only where an element's atoms differ by 0.05 e or more.", "A Bader charge is not an oxidation state: in a salt it's usually smaller, and in an alloy it also counts how the atoms share the space.", "Our own script averages the atoms' charges, and gives any maximum of the density on a bond between two like atoms of a non-metal or metalloid to those atoms.", "Electrons between the atoms, as in an electride, count as an atom's unless the density has a maximum there.", "The remaining notes are on the crystal's structure and ground state.", "r²SCAN can give a metal moments that are too large, or that the real one lacks, and can choose the wrong order."], "values": {"mean_charges_e": {"Mg": 1.72, "Fe": 0.49, "B": -0.55}, "charges_of_unlike_sites_e": {"B1": -0.55, "B2": -0.62, "B3": -0.49, "B4": -0.54}, "mean_basin_volumes_Å3": {"Mg": 4.9, "Fe": 9.3, "B": 9.2}}, "structure": {"cell": {"a": 5.78, "b": 11.109, "c": 3.167}, "sites": [["Mg", "4g", 0.1259, 0.1506, 0], ["Fe", "4g", 0.1307, 0.4156, 0], ["B", "4h", 0.0217, 0.6944, 0.5], ["B", "4h", 0.1148, 0.5491, 0.5], ["B", "4h", 0.1348, 0.9693, 0.5], ["B", "4h", 0.2131, 0.8157, 0.5]], "relaxed_in": "r²SCAN", "starting_structure": "a calculated one from the Open Quantum Materials Database"}, "ground_state": {"method": "r²SCAN", "program": "our DFT code", "energy_above_hull_meV_per_atom": 0, "magnetic_order": "antiferromagnetic"}, "run_times": {"this_property": ["Our DFT code, r²SCAN single point with Bader charges (48 atoms, 216 k-points, spin-polarised): 1.7 min on 16 vCPUs (AMD EPYC)."]}}